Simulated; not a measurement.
{"formula": "Al2SiO4(OH)2", "space_group": "Pnma", "property": "relaxed structure and ground state", "method": {"name": "BLYP", "program": "dft", "in_general": "The crystal is relaxed with density functional theory in a plane-wave PAW code, using BLYP, a GGA functional, with spin. DFT starts from a learned potential's guess (PET-MAD or PET-OMat) where that lies near the starting structure, and from the starting structure too where the guess goes far. A few collinear magnetic orders are tried wherever a moment survives, and the relaxation keeps the starting symmetry unless such an order lowers it. All this is at 0 K, for perfectly ordered crystals, without zero-point energy, spin–orbit coupling, a Hubbard U or long-range dispersion forces.", "caveats": ["The real crystal has each H in one of two places at random. This is an ordered model of it."]}, "structure": {"cell": {"a": 9.099, "b": 8.721, "c": 4.753}, "sites": [["Al", "8d", 0.1309, 0.0806, 0.0951], ["H", "8d", 0.2233, 0.1346, 0.5462], ["Si", "4c", 0.4404, 0.25, 0.8949], ["O", "4c", 0.0327, 0.25, 0.3023], ["O", "4c", 0.2566, 0.25, 0.9343], ["O", "8d", 0.0085, 0.5968, 0.207], ["O", "8d", 0.2491, 0.5599, 0.9056]], "relaxed_in": "BLYP", "starting_structure": "a calculated one from the Open Quantum Materials Database", "before_relaxation": {"space_group": "Pnma", "cell": {"a": 8.948, "b": 8.479, "c": 4.662}, "sites": [["Al", "8d", 0.1298, 0.0802, 0.0974], ["H", "8d", 0.2211, 0.1383, 0.5615], ["Si", "4c", 0.4392, 0.25, 0.9004], ["O", "4c", 0.0276, 0.25, 0.2897], ["O", "4c", 0.2531, 0.25, 0.9283], ["O", "8d", 0.0061, 0.5933, 0.2162], ["O", "8d", 0.2482, 0.5652, 0.9115]]}}, "values": {"volume_Å3_per_atom": 8.57, "density_g_per_cm3": 3.17, "formation_energy_eV_per_atom": -2.452, "band_gap_eV": 5.22, "least_direct_gap_eV": 5.24, "magnetic_order": "none"}, "notes_on_the_results": {"notes": ["Relaxed Al₂SiO₄(OH)₂: space group Pnma, 44 atoms in the primitive cell, 8.57 Å³ per atom, 3.17 g/cm³", "Neighbours: Al has 6 O at 1.84 to 2.02 Å [AlO₆ octahedron, angles 84 to 101°]. H has 1 O at 0.97 Å, and faces 1 O at 2.12 Å (O–H···O 152°). Si has 4 O (3 at 1.67 and 1 at 1.68 Å) [SiO₄ tetrahedron, angles 106 to 114°]. O1, O2 and O3 have 1 Si at 1.67 to 1.68 Å and 2 Al at 1.92 to 2.02 Å. O4 has 1 H at 0.97 Å and 2 Al at 1.84 and 1.86 Å (Al–O–Al 142°). The shortest Al–Al distance is 2.91 Å and Al–Si 3.26 Å.", "Formation energy: −2.452 eV per atom, from fcc Al (space group Fm-3m), H₂ molecules, Si (space group Fd-3m) and O₂ molecules.", "Magnetism: no moments survive from a start with parallel spins.", "Band gap (BLYP): 5.22 eV, indirect, from the zone-boundary point k = (0, 0, 0.5) to Γ. The least direct gap is 5.24 eV, at Γ. Here k is in the reciprocal axes of the conventional cell."]}, "run_times": {"this_calculation": ["The learned potential PET-MAD, first guess at the structure, which DFT may not use (44 atoms): 22 s on 4 vCPUs (AMD EPYC).", "BLYP single point (44 atoms, 24 k-points, spin-polarised): 12 s on 4 vCPUs (AMD EPYC).", "BLYP single point (44 atoms, 108 k-points): 10 s on 16 vCPUs (AMD EPYC).", "BLYP relaxation (44 atoms, 24 k-points, 7 steps): 8 s on 16 vCPUs (AMD EPYC).", "BLYP single point with band energies, 2 runs (44 atoms, 24 k-points): 8 s (bands at 52 k-points) and 9 s (bands at 24 k-points) on 16 vCPUs.", "Together these used 12 vCPU-minutes."]}}